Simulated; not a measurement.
{"formula": "ZrPtSi2", "space_group": "Cmcm", "property": "electric field gradients and quadrupole couplings", "method": {"name": "r²SCAN", "program": "dft", "known_error": "These runs use's own PAW data, which differ from the ground state's."}, "notes": ["The gradients are for atoms at rest. Vzz is the tensor's principal value of largest size. A coupling is the size of eQVzz/h, for the isotope's tabulated quadrupole moment Q (Stone, IAEA, INDC(NDS)-0833, 2021). A site's number counts its element's sites in the structure's order.", "Spin–orbit coupling is left out, which can move the gradients at and beside Pt. In our tests it moved some heavy elements' by next to nothing, and Bi's in Bi₂Se₃ by over half.", "We haven't compared a gradient at Pt with measurement, so the known error doesn't cover it."], "caution": "Some of these results are doubtful; see the notes after them.", "values": {"sites": {"Zr": {"Vzz_1e21_V_per_m2": 3.12, "asymmetry": 0.83, "isotope": "91Zr", "quadrupole_coupling_size_MHz": 13.3, "highest_NQR_line_MHz": 3.62}, "Pt": {"Vzz_1e21_V_per_m2": -12.2, "asymmetry": 0.03, "Vzz_axis": "along b (towards a neighbouring Si)"}, "Si1": {"Vzz_1e21_V_per_m2": 2.36, "asymmetry": 0.45}, "Si2": {"Vzz_1e21_V_per_m2": -2.2, "asymmetry": 0.03}}}, "structure": {"cell": {"a": 3.758, "b": 17.844, "c": 3.918}, "sites": [["Zr", "4c", 0, 0.0812, 0.25], ["Pt", "4c", 0, 0.3322, 0.25], ["Si", "4c", 0, 0.464, 0.25], ["Si", "4c", 0, 0.7473, 0.25]], "relaxed_in": "r²SCAN", "starting_structure": "a calculated one from the Alexandria database"}, "ground_state": {"method": "r²SCAN", "program": "dft", "energy_above_hull_meV_per_atom": 42, "magnetic_order": "none"}, "notes_on_the_results": {"notes": ["By Löwdin's projections in the DFT code, Pt's d orbitals hold 8.94 electrons, and dxy + dx²−y² − (dxz + dyz)/2 − dz² is +0.05, with z along the axis of Vzz. These counts move charge from anions to cations, so they compare only between sites with like neighbours, and to about 0.03 electron. A positive imbalance makes Vzz more positive, but uneven p orbitals, which aren't counted, often outweigh it.", "The gradient at Pt is what is left of large parts that cancel.", "At Zr, Si1 and Si2, a coarser mesh of k-points may change the gradient by up to a quarter, or by 0.04 × 10²¹ V/m² where it is small.", "Where the asymmetry is near 1, Vzz's sign and axis say little."]}, "run_times": {"this_property": ["r²SCAN single point with electric field gradients (8 atoms, 3,000 k-points): 77 s on 4 vCPUs (Intel Xeon).", "r²SCAN single point with electric field gradients on a coarser k-mesh as a check (8 atoms, 1,512 k-points): 31 s on 4 vCPUs (Intel Xeon).", "r²SCAN single point (8 atoms, 720 k-points): 20 s on 4 vCPUs (AMD EPYC).", "Together these used 8.5 vCPU-minutes."]}}